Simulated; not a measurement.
{"formula": "Ba2Mg2As2O", "space_group": "C2/m", "property": "band gap under pressure", "method": {"name": "r²SCAN, from cells of slightly less and more volume with the shape and atoms relaxed, at 0 K", "program": "dft", "known_error": "In our tests of r²SCAN on nine mostly stiff crystals without moments, the gap's dE/d ln V was on average 1.0 eV from the measured one and its dE/dP 7 meV per GPa, though a soft crystal's error per GPa can be many times that."}, "notes": ["The remaining notes are on the crystal's structure and ground state.", "The gap in r²SCAN is typically 20 to 30% too narrow, by our tests."], "caution": "Some of these results are doubtful; see the notes after them.", "structure": {"cell": {"a": 12.26, "b": 4.296, "c": 7.592, "beta": 122.08}, "sites": [["Ba", "4i", 0.4502, 0, 0.698], ["Mg", "4i", 0.181, 0, 0.0736], ["As", "4i", 0.189, 0, 0.723], ["O", "2a", 0, 0, 0]], "relaxed_in": "r²SCAN", "starting_structure": "a calculated one from the Open Quantum Materials Database"}, "values": {"gap_slope_with_pressure_meV_per_GPa": -14.7, "gap_slope_with_log_volume_eV": 0.75, "least_direct_gap_slope_with_log_volume_eV": -0.02, "hydrostatic_bulk_modulus_GPa": 50.9}, "ground_state": {"method": "r²SCAN", "program": "dft", "energy_above_hull_meV_per_atom": 56, "band_gap_eV": 1.57, "magnetic_order": "none"}, "notes_on_the_results": {"notes": ["With 2% less and more volume (steps of 0.02 in ln V), and the shape and atoms relaxed, the pressure changes by +1.06 and −0.97 GPa, which is a bulk modulus of 50.9 GPa. Each 1% of volume changes a by 0.24%, b by 0.30% and c by 0.43%, and the angles too.", "The r²SCAN gap changes by −16 meV when squeezed and by +14 meV when stretched, so dE/d ln V is 0.75 eV and dE/dP is −14.7 meV per GPa.", "The least direct gap changes by 0 meV when squeezed and by −1 meV when stretched, so its dE/d ln V is −0.02 eV and its dE/dP is 0.5 meV per GPa.", "A slope of under 1 eV in the volume is within the method's error, so even its sign is unsure."]}, "run_times": {"this_property": ["r²SCAN relaxation in a fixed cell, 7 runs (7 atoms, 225 k-points): from 6 s (2 steps) to 12 s (4 steps) on 16 vCPUs (AMD EPYC), summing to 62 s.", "r²SCAN single point with band energies, 3 runs (7 atoms, 60 k-points): from 10 s (bands at 65 k-points) to 10 s (bands at 62 k-points) on 4 vCPUs (AMD EPYC), summing to 30 s.", "Together these used 19 vCPU-minutes."]}}